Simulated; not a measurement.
{"formula": "SrCa2BiN", "space_group": "P4/mmm", "property": "point defect", "of": {"defect": "Ca vacancy"}, "method": {"name": "r²SCAN+rVV10 supercell at one k-point, searched from several starting structures in PBEsol, corrected for its size, and set against HSE06's band edges", "program": "VASP 6.6.1, with our DFT code for the band edges and the permittivity, and pydefect 0.10.1 for the correction"}, "notes": ["Charges from +2 to −2 were calculated, in a supercell of 50 atoms whose images lie 11.1 Å apart. There, at one mean-value k-point, away from Γ, VASP relaxed twelve defect structures with PBEsol, and then, with r²SCAN+rVV10, the best at each charge that the defect held. A relaxation stops, often at its first step in the second functional, once it is predicted to gain under 4 meV more in the first or 8 meV in the second, and that gain is counted. One that runs out of steps may have up to 50 meV left. The size correction (after Kumagai and Oba) uses a static permittivity of 24 to 31 by axis, from our DFT code's perturbation theory with r²SCAN. That functional gives this crystal a direct gap of only 0.51 eV, so the permittivity is a rough one, from a coarse k-mesh that avoids the points of high symmetry.", "At a charge of 0 or above, the vacancy's holes can bond the anions around it in many ways. So further starting structures brought those anions together, or moved one towards the empty site. The most promising new structures, if any, were also relaxed in r²SCAN+rVV10, and count where it finds them clearly lower. A still lower one isn't ruled out.", "N₂ is taken as no richer than at 1000 K and 1 bar, and all else is at 0 K.", "The remaining notes are on the crystal's structure and ground state.", "The ground state's two gaps alone don't show whether spin–orbit coupling has inverted the bands.", "Without spin–orbit coupling, the gap in r²SCAN+rVV10 of a compound of Pb, Bi or Po can be far wider than the real one, as it is in PbTe and Bi₂Te₃.", "With spin–orbit coupling a gap in r²SCAN+rVV10 is usually too narrow, unless the bands are inverted, so it needn't be nearer the real one than the gap without."], "caution": "Some of these results are doubtful; see the notes after them.", "structure": {"cell": {"a": 4.905, "c": 5.155}, "sites": [["Sr", "1a", 0, 0, 0], ["Ca", "2e", 0, 0.5, 0.5], ["Bi", "1c", 0.5, 0.5, 0], ["N", "1b", 0, 0, 0.5]], "relaxed_in": "r²SCAN+rVV10", "starting_structure": "a calculated one from the Alexandria database"}, "values": {"host_band_gap_eV": 0.83, "stable_charges": [0, -1, -2], "transition_levels": [{"charges": "0/-1", "above_valence_band_eV": 0.0, "below_conduction_band_eV": 0.83, "kind": "shallow acceptor"}, {"charges": "-1/-2", "above_valence_band_eV": 0.02, "below_conduction_band_eV": 0.81, "kind": "shallow acceptor"}], "formation_energy_with_fermi_level_at_valence_band_top_eV": {"0": 2.38, "-1": 2.38, "-2": 2.4}, "formation_energy_with_fermi_level_in_mid_gap_eV": 1.57, "growth_for_these_energies": {"favours_the_defect": "most", "chemical_potentials_from_elements_at_0_K_eV": {"Ca": -1.38}, "in_equilibrium_with": ["the phases into which the crystal would decompose, in its place", "N₂ gas at 1000 K and 1 bar", "solid Ca₃BiN from the Materials Project", "solid Sr₃BiN from the Materials Project", "solid Sr₄Bi₃ (structure by analogy)"]}, "opposite_growth": {"chemical_potentials_from_elements_at_0_K_eV": {"Ca": -0.24}, "in_equilibrium_with": ["the phases into which the crystal would decompose, in its place", "elemental Sr", "solid Ca₃BiN from the Materials Project", "solid Sr₃BiN from the Materials Project"], "adds_to_formation_energy_eV": 1.14}}, "ground_state": {"method": "r²SCAN+rVV10", "program": "our DFT code", "energy_above_hull_meV_per_atom": 20, "magnetic_order": "none"}, "notes_on_the_results": {"notes": ["Aligned by the mean electrostatic potential, HSE06's valence-band top lies 0.32 eV below r²SCAN+rVV10's, and its conduction-band bottom 0.06 eV above r²SCAN+rVV10's, whose gap is 0.45 eV with the supercell's settings. These values leave out spin–orbit coupling, which narrows the ground state's gap by 0.30 eV. Unless it is said below, a deep level stays put while those edges move, so its depth changes by that edge's shift.", "The level (0/−1) is shallow: no deeper state of its hole was found by a search that began in PBEsol, and a hydrogen-like model with a calculated band mass of 0.22 free-electron masses binds it by under 0.01 eV. The level (−1/−2) is shallow: no deeper state of its hole was found by a search that began in PBEsol, and a hydrogen-like model with a calculated band mass of 0.22 free-electron masses binds it by roughly 0.018 eV.", "At a charge of −2, its 2 nearest N (at first 2.45 Å away) move about 0.25 Å outwards.", "These energies put the crystal 20 meV per atom above its competing phases of other formulas, which is within the functional's error, so it is taken as level with them, which narrows the chemical potentials' range or fixes them.", "With the Fermi level at the valence-band top, the formation energy is 2.52 eV at a charge of +1. By these runs that charge is never stable, and in a larger cell the defect may not keep it."], "on_the_method": {"known_error": "This sort of defect wasn't checked systematically, but donors' levels deeper than 0.1 eV were 0.4 eV from measured ones on average, and anion vacancies' 0.6 eV; formation energies were 0.5 eV off for Schottky and Frenkel pairs, nearly all in halides, and a like calculation of neutral oxygen vacancies was 0.8 eV off."}}, "run_times": {"this_property": ["Our DFT code, r²SCAN single point, 2 runs (5 atoms): 6 s (5×5×5 k-mesh) and 8 s (320 k-points) on 4 vCPUs (AMD EPYC).", "Our DFT code, r²SCAN single point with band energies, 2 runs (5 atoms, 192 k-points): 6 s (bands at 3 k-points) and 10 s (bands at 113 k-points) on 4 vCPUs (AMD EPYC).", "Our DFT code, HSE06 single point (5 atoms, 128 k-points): 16 s on 16 vCPUs (Intel Xeon).", "Our DFT code, r²SCAN single point with band energies (5 atoms, 216 k-points, bands at 4 k-points): 5 s on 4 vCPUs (Intel Xeon).", "Our DFT code, r²SCAN DFPT permittivity and Born charges with their ground state (5 atoms, 5×5×5 k-mesh): 3.0 min on 4 vCPUs (Intel Xeon).", "Our DFT code, r²SCAN DFPT Γ-point phonons with their ground state (5 atoms, 5×5×5 k-mesh): 9.0 min on 4 vCPUs (Intel Xeon).", "pydefect, finite-size charge corrections, 11 runs: 2 to 3 s each on 4 vCPUs, summing to 28 s.", "Its runs, timed or not, include those on the perfect crystal, and any on an element, but not those behind its hull of competing phases."]}}